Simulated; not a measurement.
{"material": "A free film of θ (C2/m) Al2O3 with (-201) faces, 6 layers of cations thick, in a 2×1 cell, at its crystal's own lattice, with 2 × (HF taken up) on each face of the cell", "series": ["A free film of θ (C2/m) Al2O3 with (-201) faces, 6 layers of cations thick, in a 2×1 cell, at its crystal's own lattice, with both faces ended alike. What changes is the ending."], "method": "Plane-wave PAW DFT in VASP 6.6.1, with static nuclei and a 600 eV cutoff, on a neutral periodic film of Al24O36F4H4 with 14 Å of vacuum and a dipole correction. It was cut from the crystal's r²SCAN+rVV10 structure (indexed on a cell of 11.771, 2.904 and 5.610 Å at 90.0°, 104.0° and 90.0°), with a face of 5.807 × 7.225 Å at 78.4°. Energies are on a 3×1 k-mesh that is shifted off Γ. Levels are on a 2×2 one with Γ, which can miss a band's edge, and so are HSE06's energies, as differences from r²SCAN+rVV10's. One-shot HSE06 is HSE06's energy and levels on r²SCAN+rVV10's orbitals, without self-consistency. There is no vibrational energy, substrate or electrode. The learned potential PET-MAD, with an electrostatic term of ours, relaxed 600 arrangements of a face on 1 cut of the crystal, with the inside held, and then 46 whole films. With its steps, r²SCAN+rVV10 relaxed 3 structures, and this is the lowest that keeps the phase. The others ended +0.03 and +0.06 eV from it. No larger cell was searched, and no other phase unless the film fell into it. Its cations were cut only as they can be in the face's smallest cell. Every atom was free, with no symmetry. The other functionals' values are single points on that structure and on its crystal's. By our own marks, a film keeps its phase if at most a twentieth of its middle layers' bonds break, as few are new, and as vectors they lie within 0.35 Å of the crystal's on average. A bond that moves by over 1.2 Å counts as broken.", "known_errors": ["We have no measured energy for this sort of ending.", "The crystals' ionisation energies in HSE06, one-shot or self-consistent, against 9 from photoemission on oxides and GaN: 7% off on average (our mark is 10%), and 3 are too large in size; the changes between them are 71% off (mark 50%), and 24 of 27 go the right way. This missed our marks.", "A search with twice the effort, from another seed, found a lower form, by over 0.02 J/m², in 3 of 34 films with an ending or moved ions that keep their phase. The largest gain was 0.09 J/m², or 8% of their mean surface energy.", "The records give the forms so found, but a film with no such start may have missed as much.", "With hydrogen on the faces, the levels depend on which of several nearly tied arrangements is lowest. In 33 of our first 94 watered films with several forms, those within 0.1 eV of each other differed by over 0.5 eV in the vacuum's step, and by up to 1.9 eV, or 30% of an ionisation energy.", "In PBEsol, Quantum ESPRESSO's energies for each area differ from VASP's by 1.1% on average, in 82 of our bare films.", "On average over the 27 of our bare Al2O3 films that had both, one-shot HSE06 differs from self-consistent HSE06 by 0.2% in the energy for each area, +0.06 eV (+0.8%) in the ionisation energy and -0.01 eV (-0.2%) in the gap."], "thickness_at_the_crystal's_density_nm": 1.36, "r²SCAN+rVV10_phase": "Of the 56 bonds that its middle has as cut, it has broken 0, and it has made 0 new. As vectors they lie 0.02 Å from the crystal's. The coordination there is 4.9. So it keeps its phase.", "energies": {"about": "The film's energy over that of its crystal and the gases, for the area of its two faces, so it's their mean. The cell takes up 4 HF, as free molecules at 0 K.", "surface_energy_J_per_m2": {"r²SCAN+rVV10": -0.306, "r²SCAN": -0.44, "PBEsol": -0.423, "LDA": -0.471, "one-shot HSE06": -0.414}, "the_compound's_usual_phase": "α (corundum, R-3c)", "the_film's_energy_over_that_phase's_crystal_and_the_gases_meV_per_cation": {"r²SCAN+rVV10": 11.6, "r²SCAN": -39.6, "PBEsol": 4.2, "LDA": 27.1, "one-shot HSE06": -43.3}, "its_own_crystal's_part_of_that_meV_per_cation": {"r²SCAN+rVV10": 76.9, "r²SCAN": 54.6, "PBEsol": 94.7, "LDA": 127.8, "one-shot HSE06": 45.1}, "coverage": "4.87 × (HF taken up) per nm²", "energy_of_the_change_from_the_bare_film_eV": {"for": "each (HF taken up)", "r²SCAN+rVV10": -2.48, "r²SCAN": -2.387, "PBEsol": -2.197, "LDA": -2.466, "one-shot HSE06": -2.143, "methods_agree_on_the_sign": "yes"}}, "r²SCAN+rVV10_stress": {"about": "The film's stress beyond its crystal's, as the mean of its two faces. It's positive where a face would shrink, and x is along the cell's first axis.", "surface_stress_N_per_m": {"xx": 5.18, "yy": 0.69, "xy": -0.01}}, "levels_eV": {"the_top's_vacuum_over_the_bottom's": {"r²SCAN+rVV10": 0.0, "r²SCAN": 0.0, "PBEsol": 0.0, "LDA": 0.0}, "about_the_edges": "Against the vacuum beside each face. The film's own edges are its last filled and first empty levels, wherever in the film they lie. The crystal's edges are those of the bulk, placed by the mean potential at the middle layers' cations, so they leave out surface states and confinement.", "the_film's_own_edges": {"r²SCAN+rVV10": {"top": {"ionisation_energy": 6.52, "electron_affinity": 1.3}, "bottom": {"ionisation_energy": 6.52, "electron_affinity": 1.3}, "gap": 5.23}, "one-shot HSE06": {"top": {"ionisation_energy": 7.37, "electron_affinity": 1.24}, "bottom": {"ionisation_energy": 7.37, "electron_affinity": 1.24}, "gap": 6.13}}, "the_crystal's_edges": {"r²SCAN+rVV10": {"top": {"ionisation_energy": 6.51, "electron_affinity": 0.94}, "bottom": {"ionisation_energy": 6.51, "electron_affinity": 0.94}, "gap": 5.56}, "one-shot HSE06": {"top": {"ionisation_energy": 7.35, "electron_affinity": 0.78}, "bottom": {"ionisation_energy": 7.35, "electron_affinity": 0.78}, "gap": 6.57}}, "change_in_the_crystal's_ionisation_energy_from_the_bare_film_as_the_faces'_mean": {"r²SCAN+rVV10": -1.75, "one-shot HSE06": -1.75, "methods_agree_on_the_sign": "yes"}}, "r²SCAN+rVV10_structure": {"about": "Coordinations are Hoppe's effective ones, with their weighted bond lengths. An anion's charge is Bader's, with its hydrogens'. A face's anions are those down to 1.2 Å under its outer layer of cations.", "space_group_within_0.05_A": "P-1", "its_cut_leaves_two_like_faces": true, "the_crystal": {"coordination": 4.9, "bond_A": 1.85, "bader_charge_e": 2.5, "anions": ["8 O on 3 cations at 1.81 Å, -1.66 e", "4 O on 4 cations at 1.93 Å, -1.68 e"]}, "layers_of_cations_from_the_top": {"coordination": [5.3, 4.8, 4.9, 4.9, 4.8, 5.3], "bond_A": [1.879, 1.839, 1.852, 1.852, 1.839, 1.879], "bader_charge_e": [2.52, 2.51, 2.5, 2.5, 2.51, 2.52]}, "each_face's_anions_and_any_foreign_ones_inside": {"top": ["1 F on 2 cations at 1.93 Å, -0.90 e", "1 F on 3 cations at 1.99 Å, -0.91 e", "4 O on 3 cations at 1.84 Å, -1.65 e", "1 OH on 2 cations at 1.92 Å, -0.84 e", "1 OH on 3 cations at 1.97 Å, -0.85 e"], "bottom": ["1 F on 2 cations at 1.93 Å, -0.90 e", "1 F on 3 cations at 1.99 Å, -0.91 e", "4 O on 3 cations at 1.84 Å, -1.65 e", "1 OH on 2 cations at 1.92 Å, -0.84 e", "1 OH on 3 cations at 1.97 Å, -0.85 e"]}, "cell_A": [[5.807, 0.0, 0.0], [1.452, 7.078, 0.0], [0.0, 0.0, 30.5]], "fractional_positions": {"H": "0.0294 0.8872 0.7710; 0.4330 0.2669 0.7105; 0.4753 0.1094 0.2895; 0.8791 0.4891 0.2290", "O": "0.0558 0.7825 0.7510; 0.6049 0.5856 0.6925; 0.1046 0.5865 0.6907; 0.4341 0.2687 0.6790; 0.7681 0.9363 0.6789; 0.2659 0.9372 0.6788; 0.8757 0.4979 0.6173; 0.7098 0.1712 0.6164; 0.2065 0.1717 0.6163; 0.3779 0.4982 0.6162; 0.5429 0.8337 0.6082; 0.0428 0.8331 0.6079; 0.4829 0.0734 0.5397; 0.9827 0.0733 0.5396; 0.8163 0.7386 0.5325; 0.3165 0.7391 0.5323; 0.1482 0.4113 0.5320; 0.6484 0.4109 0.5319; 0.2597 0.9655 0.4680; 0.7599 0.9651 0.4680; 0.5916 0.6372 0.4677; 0.0918 0.6377 0.4675; 0.9255 0.3031 0.4604; 0.4253 0.3030 0.4603; 0.8653 0.5432 0.3921; 0.3653 0.5426 0.3918; 0.5304 0.8781 0.3838; 0.7017 0.2046 0.3837; 0.1983 0.2051 0.3836; 0.0325 0.8783 0.3827; 0.6423 0.4391 0.3212; 0.1402 0.4400 0.3211; 0.4742 0.1076 0.3210; 0.8036 0.7898 0.3093; 0.3034 0.7907 0.3075; 0.8526 0.5937 0.2490", "F": "0.5496 0.8049 0.7490; 0.9338 0.2674 0.6792; 0.9744 0.1088 0.3208; 0.3587 0.5714 0.2510", "Al": "0.8211 0.7272 0.7115; 0.3175 0.7288 0.7114; 0.4945 0.0283 0.6487; 0.6465 0.4102 0.6486; 0.9939 0.0275 0.6481; 0.1511 0.4101 0.6479; 0.8213 0.7180 0.5910; 0.3217 0.7194 0.5907; 0.7040 0.1892 0.5577; 0.2036 0.1892 0.5576; 0.5331 0.8720 0.5002; 0.0333 0.8718 0.5001; 0.8749 0.5045 0.4998; 0.3750 0.5044 0.4998; 0.7046 0.1872 0.4424; 0.2041 0.1871 0.4423; 0.5865 0.6569 0.4093; 0.0868 0.6583 0.4090; 0.7571 0.9662 0.3521; 0.9143 0.3488 0.3519; 0.2617 0.9660 0.3514; 0.4138 0.3480 0.3513; 0.5908 0.6474 0.2886; 0.0872 0.6491 0.2885"}}, "run_times": ["a crystal's r²SCAN+rVV10 relaxation in VASP, with steps from PET-MAD (10 atoms): 394 s on 16 vCPUs (Intel Xeon).", "a search of the faces with the learned potential PET-MAD, 5 runs (30 to 68 atoms): 176 to 431 s each on 16 vCPUs (AMD EPYC, Intel Xeon).", "a film's r²SCAN+rVV10 relaxation in VASP, with steps from PET-MAD, 4 runs (30 to 68 atoms): 512 to 931 s each on 16 vCPUs (AMD EPYC).", "relaxations with the learned potential PET-MAD (68 atoms): 34 s on 8 vCPUs (AMD EPYC).", "a film's single points in VASP, in r²SCAN+rVV10, r²SCAN, PBEsol and the LDA, with Bader's charges by critic2, 2 runs (30 to 68 atoms): 308 to 833 s each on 16 vCPUs (AMD EPYC, Intel Xeon).", "a film's one-shot HSE06 single point in VASP, after one in r²SCAN+rVV10, 2 runs (30 to 68 atoms): 173 to 649 s each on 16 vCPUs (AMD EPYC, Intel Xeon).", "a crystal's single points in VASP, in r²SCAN+rVV10, r²SCAN, PBEsol and the LDA, with Bader's charges by critic2, 3 runs (10 to 20 atoms): 135 to 313 s each on 8 vCPUs (AMD EPYC).", "a crystal's one-shot HSE06 single point in VASP, after one in r²SCAN+rVV10 (20 atoms): 96 s on 16 vCPUs (AMD EPYC).", "a crystal's single points in VASP, in r²SCAN+rVV10, r²SCAN, PBEsol and the LDA, with Bader's charges by critic2 (10 atoms): 132 s on 16 vCPUs (AMD EPYC).", "a crystal's one-shot HSE06 single point in VASP, after one in r²SCAN+rVV10, 3 runs (10 atoms): 79 to 212 s each on 8 vCPUs (AMD EPYC).", "a crystal's r²SCAN+rVV10 relaxation in VASP, with steps from PET-MAD (10 atoms): 409 s on 8 vCPUs (AMD EPYC).", "a film's HSE06 single point in VASP, after one in r²SCAN+rVV10 (30 atoms): 733 s on 32 vCPUs (AMD EPYC).", "a crystal's HSE06 single point in VASP, after one in r²SCAN+rVV10 (10 atoms): 370 s on 16 vCPUs (AMD EPYC).", "a molecule's r²SCAN+rVV10 relaxation in VASP, and its single points in the other functionals (2 atoms): 496 s on 16 vCPUs (AMD EPYC)."]}